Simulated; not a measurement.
{"formula": "C15H16N2O2", "space_group": "P-1", "property": "orbital make-up of the electronic states", "method": {"name": "r²SCAN+rVV10, with Löwdin's projections of the states", "program": "our DFT code", "known_error": "In our tests on 61 crystals, our DFT code and VASP agreed within 0.05 eV on a centre and 1 point on a share nine times in ten, but another choice of orbitals often changes a share by 10 to 60% of itself, and typically moves a centre by 0.1 eV, or by 0.3 for an early metal's d and 0.7 for a metal's p."}, "notes": ["Our DFT code projects the states on free atoms' orbitals, made orthogonal by Löwdin's method, and our own script averages over energy, so counts and shares are approximate.", "A shell's centre is the mean energy of the middle 80% of its filled states, over all its element's atoms, and its marks are the means around their 10% and 90% points. Its count includes its share of the bonds, so a formally empty shell has one too.", "Energies are from the valence-band top, and states are counted down to −12 eV. A shell may have gaps between its marks, so its centre is a mean and needn't be a level. Weight in a distant band can pull a mark far out, and the centre too.", "The shares of the highest filled and the lowest empty state are means over any states that are degenerate with them. Those within 0.3 eV can differ, since a flatter band nearby can outweigh that state.", "The rest of the states lies in shells that aren't named, such as most elements' outer s, or in no orbital, as between the atoms.", "The remaining notes are on the crystal's structure and ground state.", "In a crystal of molecules, the gap in r²SCAN+rVV10 was typically 35 to 45% narrower than by G₀W₀ in our tests."], "caution": "Some of these results are doubtful; see the notes after them.", "values": {"filled_shells": {"C 2p": {"electrons_per_atom": 2.8, "centre_eV": -4.62, "lower_mark_eV": -9.4, "upper_mark_eV": -0.8}, "H 1s": {"electrons_per_atom": 0.7, "centre_eV": -6.04, "lower_mark_eV": -10.0, "upper_mark_eV": -2.9}, "O 2p": {"electrons_per_atom": 4.8, "centre_eV": -2.64, "lower_mark_eV": -6.9, "upper_mark_eV": -0.4}, "N 2p": {"electrons_per_atom": 3.9, "centre_eV": -5.81, "lower_mark_eV": -10.5, "upper_mark_eV": -0.7}}, "shares_within_0.3_eV_of_the_valence_band_top_percent": {"C 2p": 55, "N 2p": 22, "O 2p": 21, "the rest": 1}, "shares_within_0.3_eV_of_the_conduction_band_bottom_percent": {"C 2p": 77, "N 2p": 17, "H 1s": 1, "the rest": 6}, "shares_of_the_highest_filled_state_percent": {"C 2p": 47, "N 2p": 47, "O 2p": 5, "the rest": 1}, "shares_of_the_lowest_empty_state_percent": {"C 2p": 77, "N 2p": 17, "H 1s": 1, "the rest": 6}}, "structure": {"cell": {"a": 8.503, "b": 8.923, "c": 9.106, "alpha": 75.14, "beta": 87.86, "gamma": 72.88}, "sites": [["C", "2i", -0.0002, 0.3842, 0.2702], ["C", "2i", 0.0116, 0.2534, 0.0714], ["C", "2i", 0.0678, 0.7004, 0.8017], ["C", "2i", 0.1458, 0.2103, 0.6604], ["C", "2i", 0.1548, 0.2879, 0.0249], ["C", "2i", 0.1657, 0.0648, 0.7705], ["C", "2i", 0.2215, 0.3742, 0.1032], ["C", "2i", 0.2814, 0.8731, 0.4576], ["C", "2i", 0.2817, 0.2637, 0.613], ["C", "2i", 0.3216, 0.9741, 0.8349], ["C", "2i", 0.3616, 0.6693, 0.2941], ["C", "2i", 0.3971, 0.7211, 0.5517], ["C", "2i", 0.4164, 0.7689, 0.3813], ["C", "2i", 0.4392, 0.1726, 0.6744], ["C", "2i", 0.4573, 0.0283, 0.7867], ["H", "2i", 0.0421, 0.808, 0.9925], ["H", "2i", 0.0551, 0.5716, 0.6341], ["H", "2i", 0.023, 0.2808, 0.6139], ["H", "2i", 0.0587, 0.0241, 0.8054], ["H", "2i", 0.1797, 0.7287, 0.7623], ["H", "2i", 0.1564, 0.8742, 0.4372], ["H", "2i", 0.1849, 0.4965, 0.2732], ["H", "2i", 0.2176, 0.2543, 0.9273], ["H", "2i", 0.268, 0.377, 0.5272], ["H", "2i", 0.2971, 0.9872, 0.4649], ["H", "2i", 0.3385, 0.8619, 0.9231], ["H", "2i", 0.3535, 0.6163, 0.5947], ["H", "2i", 0.391, 0.4945, 0.1115], ["H", "2i", 0.417, 0.383, 0.9717], ["H", "2i", 0.4209, 0.042, 0.1635], ["H", "2i", 0.49, 0.733, 0.6225], ["O", "2i", 0.2436, 0.6144, 0.346], ["O", "2i", 0.4354, 0.6454, 0.1759], ["N", "2i", 0.1399, 0.4205, 0.2226], ["N", "2i", 0.3597, 0.4122, 0.0651]], "relaxed_in": "r²SCAN+rVV10", "starting_structure": "a measured one from the Crystallography Open Database"}, "ground_state": {"method": "r²SCAN+rVV10", "program": "our DFT code", "energy_above_hull_meV_per_atom": 168, "magnetic_order": "none"}, "notes_on_the_results": {"notes": ["What a shell has below the lowest energy that is counted, as in the 2s bands of N, O and F, is left out, so its count can be short. That limit may run through a band here, so the marks and centres of H 1s and N 2p may depend on it."]}, "run_times": {"this_property": ["Our DFT code, r²SCAN+rVV10 single point with density of states (70 atoms, 3×3×3 k-mesh, 7×7×7 k-mesh for the density of states): 2.9 min on 16 vCPUs (AMD EPYC)."]}}